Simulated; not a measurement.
{"formula": "Li6Be3(BO3)4", "space_group": "P-1", "property": "band gap under pressure", "method": {"name": "r²SCAN, from cells of slightly less and more volume with the shape and atoms relaxed, at 0 K", "program": "dft", "known_error": "In our tests of r²SCAN on nine mostly stiff crystals without moments, the gap's dE/d ln V was on average 1.0 eV from the measured one and its dE/dP 7 meV per GPa, though a soft crystal's error per GPa can be many times that."}, "notes": ["The remaining notes are on the crystal's structure and ground state.", "The gap in r²SCAN is typically 20 to 30% too narrow, by our tests."], "values": {"gap_slope_with_pressure_meV_per_GPa": 77.9, "gap_slope_with_log_volume_eV": -7.12, "least_direct_gap_slope_with_log_volume_eV": -7.09, "hydrostatic_bulk_modulus_GPa": 91.4}, "structure": {"cell": {"a": 4.647, "b": 8.99, "c": 11.304, "alpha": 105.11, "beta": 101.41, "gamma": 103.43}, "sites": [["Li", "2i", 0.1098, 0.122, 0.4206], ["Li", "2i", 0.2073, 0.6187, 0.1651], ["Li", "2i", 0.2293, 0.9171, 0.2175], ["Li", "2i", 0.2618, 0.1012, 0.0655], ["Li", "2i", 0.2917, 0.3803, 0.5426], ["Li", "2i", 0.3669, 0.5457, 0.811], ["Be", "2i", 0.1565, 0.7344, 0.9394], ["Be", "2i", 0.2699, 0.1881, 0.7044], ["Be", "2i", 0.3542, 0.7267, 0.6462], ["B", "2i", 0.1781, 0.3872, 0.2996], ["B", "2i", 0.2462, 0.9404, 0.8097], ["B", "2i", 0.2753, 0.7937, 0.4224], ["B", "2i", 0.2859, 0.3016, 0.9369], ["O", "2i", 0.0146, 0.7229, 0.0571], ["O", "2i", 0.0186, 0.3297, 0.3765], ["O", "2i", 0.0218, 0.1978, 0.584], ["O", "2i", 0.034, 0.4185, 0.1939], ["O", "2i", 0.1179, 0.0299, 0.7441], ["O", "2i", 0.1428, 0.9042, 0.9083], ["O", "2i", 0.3627, 0.3448, 0.836], ["O", "2i", 0.4001, 0.8096, 0.3244], ["O", "2i", 0.4462, 0.7668, 0.5241], ["O", "2i", 0.4864, 0.8899, 0.7768], ["O", "2i", 0.4944, 0.4156, 0.3299], ["O", "2i", 0.495, 0.279, 0.0288]], "relaxed_in": "r²SCAN", "starting_structure": "a measured one from the Crystallography Open Database"}, "ground_state": {"method": "r²SCAN", "program": "dft", "energy_above_hull_meV_per_atom": 0, "band_gap_eV": 6.26, "magnetic_order": "none"}, "notes_on_the_results": {"notes": ["With 2% less and more volume (steps of 0.02 in ln V), and the shape and atoms relaxed, the pressure changes by +1.89 and −1.77 GPa, which is a bulk modulus of 91.4 GPa. Each 1% of volume changes a by 0.19%, b by 0.42% and c by 0.22%, and the angles too.", "The r²SCAN gap changes by +144 meV when squeezed and by −140 meV when stretched, so dE/d ln V is −7.12 eV and dE/dP is 77.9 meV per GPa.", "The least direct gap changes by +144 meV when squeezed and by −140 meV when stretched, so its dE/d ln V is −7.09 eV and its dE/dP is 77.6 meV per GPa."]}, "run_times": {"this_property": ["r²SCAN relaxation in a fixed cell, 9 runs (50 atoms, 96 k-points): from 21 s (3 steps) to 82 s (5 steps) on 16 vCPUs, summing to 6.6 min.", "r²SCAN single point with band energies, 3 runs (50 atoms, 30 k-points, bands at 61 k-points): 10 to 26 s each on 16 vCPUs, summing to 57 s.", "Together these used 2.0 vCPU-hours."]}}